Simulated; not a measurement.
{"formula": "CuNiCr2O8", "space_group": "C2/m", "property": "Bader charges", "method": {"name": "r²SCAN+U (U = 3 eV on Cu, 2.4 eV on Ni and 1 eV on Cr), with Bader's analysis of the density", "program": "our DFT code", "known_error": "In our tests on over 100 crystals, our DFT code's and VASP's mean charges of an element differed by 0.01 e in the median, and by about 0.3 e at most, in perchlorates, where our DFT code's match a calculation with all the electrons."}, "notes": ["Sites are numbered by element in the order of the structure's list, and are given only where an element's atoms differ by 0.05 e or more.", "A Bader charge is not an oxidation state: in a salt it's usually smaller, and in an alloy it also counts how the atoms share the space.", "Our own script averages the atoms' charges, and gives any maximum of the density on a bond between two like atoms of a non-metal or metalloid to those atoms.", "The remaining notes are on the crystal's structure and ground state.", "In our tests on ten oxides and oxychlorides of divalent Cu, the gap in r²SCAN with a U missed measured ones by 0.4 eV on average, and was from 1.0 too narrow to 0.4 too wide.", "r²SCAN+U can choose the wrong magnetic order, or give one to a crystal that really has none.", "Where Cu is beyond divalent, the gap and the moments can be false: r²SCAN with a U gave both to LaCuO₃, whose films are paramagnetic metals (Wang et al., arXiv:2504.07369, 2025)."], "structure": {"cell": {"a": 8.132, "b": 5.486, "c": 6.332, "beta": 92.02}, "sites": [["Cu", "2a", 0, 0, 0], ["Ni", "2c", 0, 0, 0.5], ["Cr", "4i", 0.3538, 0, 0.2572], ["O", "4i", 0.2334, 0, 0.0459], ["O", "4i", 0.2436, 0, 0.4628], ["O", "8j", 0.0286, 0.2491, 0.7404]], "relaxed_in": "r²SCAN+U (U = 3 eV on Cu, 2.4 eV on Ni and 1 eV on Cr)", "starting_structure": "a calculated one, made by putting other elements into a structure from the Materials Project or the Crystallography Open Database and relaxing it with the learned potential PET-OMat"}, "values": {"mean_charges_e": {"Cu": 1.36, "Ni": 1.45, "Cr": 2.21, "O": -0.9}, "charges_of_unlike_sites_e": {"O1": -0.85, "O2": -0.82, "O3": -0.97}, "mean_basin_volumes_Å3": {"Cu": 8.9, "Ni": 8.5, "Cr": 7.2, "O": 13.7}}, "ground_state": {"method": "r²SCAN+U", "program": "our DFT code", "energy_above_hull_meV_per_atom": 6, "magnetic_order": "antiferromagnetic"}, "run_times": {"this_property": ["Our DFT code, r²SCAN+U single point with Bader charges (24 atoms, 144 k-points, spin-polarised): 53 s on 16 vCPUs (AMD EPYC)."]}}